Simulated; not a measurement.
{"formula": "Hf2Pt9Ga", "space_group": "P4/mmm", "property": "orbital make-up of the electronic states", "method": {"name": "r²SCAN, with Löwdin's projections of the states", "program": "our DFT code", "known_error": "In our tests on 61 crystals, our DFT code and VASP agreed within 0.05 eV on a centre and 1 point on a share nine times in ten, but another choice of orbitals often changes a share by 10 to 60% of itself, and typically moves a centre by 0.1 eV, or by 0.3 for an early metal's d and 0.7 for a metal's p."}, "notes": ["Our DFT code projects the states on free atoms' orbitals, made orthogonal by Löwdin's method, and our own script averages over energy, so counts and shares are approximate.", "A shell's centre is the mean energy of the middle 80% of its filled states, over all its element's atoms, and its marks are the means around their 10% and 90% points. Its count includes its share of the bonds, so a formally empty shell has one too.", "Energies are from the Fermi level, and states are counted down to −12 eV, or −17 for Hf 5d, Ga 4s and Ga 4p. A shell may have gaps between its marks, so its centre is a mean and needn't be a level. Weight in a distant band can pull a mark far out, and the centre too.", "Densities of states are of both spins, and are converged to about 5%, except beside narrow peaks and in dips. Those at the Fermi level are averaged over about 0.1 eV, so beside a steep edge they take in its tail.", "The rest of the states lies in shells that aren't named, such as most elements' outer s, or in no orbital, as between the atoms. Most metals' empty p shells aren't projected on, so their neighbours' counts and shares take in part of that weight.", "These states are calculated without spin–orbit coupling, which would split Hf 5d and Pt 5d."], "structure": {"cell": {"a": 3.982, "c": 11.891}, "sites": [["Hf", "2g", 0, 0, 0.3289], ["Pt", "1c", 0.5, 0.5, 0], ["Pt", "2e", 0, 0.5, 0.5], ["Pt", "2h", 0.5, 0.5, 0.3315], ["Pt", "4i", 0, 0.5, 0.1639], ["Ga", "1a", 0, 0, 0]], "relaxed_in": "r²SCAN", "starting_structure": "a calculated one from the Alexandria database"}, "values": {"filled_shells": {"Hf 5d": {"electrons_per_atom": 2.9, "centre_eV": -3.99, "lower_mark_eV": -6.6, "upper_mark_eV": -1.3}, "Pt 5d": {"electrons_per_atom": 8.9, "centre_eV": -3.65, "lower_mark_eV": -6.0, "upper_mark_eV": -1.2}, "Ga 4s": {"electrons_per_atom": 1.3, "centre_eV": -6.93, "lower_mark_eV": -9.8, "upper_mark_eV": -1.3}, "Ga 4p": {"electrons_per_atom": 2.1, "centre_eV": -4.97, "lower_mark_eV": -7.8, "upper_mark_eV": -1.6}}, "states_at_the_fermi_level_per_eV_per_atom": 0.34, "mean_states_per_eV_per_atom_in_ranges_from_the_fermi_level": {"−1.5 to 0 eV": 0.69, "−0.3 to 0 eV": 0.5, "0 to 0.3 eV": 0.26, "0 to 1.5 eV": 0.26}, "shares_at_the_fermi_level_percent": {"Pt 5d": 88, "Hf 5d": 3, "Ga 4p": 2, "the rest": 6}, "states_at_the_fermi_level_per_eV_per_atom_of_its_element": {"Hf 5d": 0.07, "Pt 5d": 0.4, "Ga 4s": 0.009, "Ga 4p": 0.071}}, "ground_state": {"method": "r²SCAN", "program": "our DFT code", "energy_above_hull_meV_per_atom": 0, "magnetic_order": "none"}, "notes_on_the_results": {"notes": ["Within 1.5 eV of the Fermi level the density of states, per eV and atom and averaged over about 0.1 eV, is highest (1.32) at the upper end of that range. Within 1.5 eV of the Fermi level it is lowest (0.064) at +0.55 eV."]}, "run_times": {"this_property": ["Our DFT code, r²SCAN single point with density of states (12 atoms, 243 k-points, 1,734-point k-mesh for the density of states): 25 s on 16 vCPUs (AMD EPYC)."]}}